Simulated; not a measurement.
{"formula": "NaPO3NH3", "space_group": "P6_3", "property": "point defect", "of": {"defect": "N on O's site"}, "method": {"name": "HSE06 supercell at one k-point, with the atoms held where r²SCAN left them after a search in PBEsol, and corrected for its size", "program": "VASP 6.6.1, with our DFT code for the band gap and the permittivities, and pydefect 0.10.1 for the correction"}, "notes": ["Charges from +1 to −1 were calculated, in a supercell of 108 atoms whose images lie 9.9 Å apart. There, at one mean-value k-point, away from Γ, VASP relaxed eleven defect structures with PBEsol, and then, with r²SCAN, the best at each charge that the defect held. A relaxation stops, often at its first step in the second functional, once it is predicted to gain under 4 meV more in the first or 8 meV in the second, and that gain is counted. One that runs out of steps may have up to 50 meV left. The size correction (after Kumagai and Oba) uses a static permittivity of 4.4 to 5.6 by axis.", "Each charge's spin was chosen at a k-point that splits degenerate levels, and in PBEsol unless another came close there, so a higher one may be the true one. Only the nearest neighbours are listed, so longer bonds may be left out.", "The remaining notes are on the crystal's structure and ground state.", "The gap in r²SCAN is typically 20 to 30% too narrow, by our tests."], "caution": "Some of these results are doubtful; see the notes after them.", "structure": {"cell": {"a": 5.743, "c": 5.995}, "sites": [["Na", "2a", 0, 0, 0], ["P", "2b", "1/3", "2/3", 0.1901], ["O", "6c", 0.1495, 0.3739, 0.2485], ["N", "2b", "1/3", "2/3", 0.8923], ["H", "6c", 0.1549, 0.6473, 0.8314]], "relaxed_in": "r²SCAN", "starting_structure": "a calculated one from the Materials Project"}, "values": {"host_band_gap_eV": 7.06, "stable_charges": [1, 0, -1], "transition_levels": [{"charges": "+1/0", "above_valence_band_eV": 1.48, "below_conduction_band_eV": 5.58}, {"charges": "0/-1", "above_valence_band_eV": 2.19, "below_conduction_band_eV": 4.88}]}, "ground_state": {"method": "r²SCAN", "program": "our DFT code", "energy_above_hull_meV_per_atom": 0, "magnetic_order": "none"}, "notes_on_the_results": {"notes": ["VASP then ran HSE06 on three of the defect's structures and on the perfect cell, with the atoms held. Those are the states that were stable in r²SCAN or might become so, and the hybrid hasn't tested any other charge. The valence-band top is the perfect cell's highest level, moved by r²SCAN's step from its k-point to the true top, and the gap of 7.1 eV is HSE06's by our DFT code.", "As the Fermi level rises through the gap, the defect's charge goes from +1 to 0, then −1. (+1/0) lies 1.48 eV above the valence-band top and 5.58 eV below the conduction-band bottom. (0/−1) lies 2.19 eV above the valence-band top and 4.88 eV below the conduction-band bottom.", "Counting from the valence-band top, the study from r²SCAN's energies, in the same gap, has (+1/0) at 1.38 eV; (0/−1) at 2.29 eV.", "At a charge of −1, it has 1 H at 1.05 Å and 1 P at 1.56 Å, where O had 1 P at 1.51 Å and 1 H at 1.76 Å. At a charge of 0, with one unpaired electron and 71% of the atoms' spin on one N, it has 1 H at 1.07 Å and 1 P at 1.63 Å, where O had 1 P at 1.51 Å and 1 H at 1.76 Å, and one H atom has moved 0.7 Å towards the defect's site. At a charge of +1, with two unpaired electrons and 82% of the atoms' spin on one N, it has 1 P at 1.70 Å, 1 H at 1.94 Å and 1 Na at 2.57 Å, where O had 1 P at 1.51 Å, 1 H at 1.76 Å and 1 Na at 2.39 Å.", "At a charge of 0, HSE06 leaves a force of 1.1 eV/Å, net of any in the perfect cell, on an atom, so that state might gain up to some tenths of an eV by relaxing.", "HSE06 often makes so wide a gap too narrow, by a few tenths of an eV or, in the widest, by over 2 eV, so levels may lie further from one edge or both than is given, and one just inside the true gap may be missed."], "on_the_method": {"known_error": "This sort of defect wasn't checked systematically, but donors' levels deeper than 0.1 eV were 0.3 eV from measured ones on average, and anion vacancies' 0.5 eV."}}, "run_times": {"this_property": ["Our DFT code, r²SCAN single point (18 atoms, 4×4×4 k-mesh): 7 s on 4 vCPUs (AMD EPYC).", "Our DFT code, HSE06 single point (18 atoms, 4×4×4 k-mesh): 22 s on 16 vCPUs (AMD EPYC).", "Our DFT code, r²SCAN single point with band energies (18 atoms, 5×5×5 k-mesh, bands at 4 k-points): 12 s on 4 vCPUs (AMD EPYC).", "Our DFT code, r²SCAN DFPT Γ-point phonons, permittivity and Born charges with their ground state (18 atoms, 4×4×4 k-mesh, further k-points of its own for the field's response): 21 s on 16 vCPUs (AMD EPYC).", "pydefect, finite-size charge corrections, 12 runs: 2 to 4 s each on 4 vCPUs, summing to 32 s.", "Its runs, timed or not, include those on the perfect crystal, and the semilocal search for the defect's structures."]}}